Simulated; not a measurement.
{"formula": "W2MoSe6", "space_group": "P-6m2", "property": "point defect", "of": {"defect": "F on Se's site", "site": ["Se", "2g", 0, 0, 0.0817]}, "method": {"name": "HSE06 supercell at one k-point, with the atoms held where r²SCAN+rVV10 left them after a search in PBEsol, and corrected for its size", "program": "VASP 6.6.1, with our DFT code for the band gap and the permittivities, and pydefect 0.10.1 for the correction"}, "notes": ["Only the nearest neighbours are listed, so longer bonds may be left out.", "The remaining notes are on the crystal's structure and ground state.", "The gap in r²SCAN+rVV10 is typically 20 to 30% too narrow, by our tests."], "caution": "Some of these results are doubtful; see the notes after them.", "structure": {"cell": {"a": 3.301, "c": 20.302}, "sites": [["W", "2g", 0, 0, 0.3232], ["Mo", "1c", "1/3", "2/3", 0], ["Se", "2g", 0, 0, 0.0817], ["Se", "2h", "1/3", "2/3", 0.2412], ["Se", "2h", "1/3", "2/3", 0.4052]], "relaxed_in": "r²SCAN+rVV10", "starting_structure": "a calculated one from the Alexandria database"}, "values": {"host_band_gap_eV": 1.53, "stable_charges": [1, 0, -1], "transition_levels": [{"charges": "+1/0", "above_valence_band_eV": 0.54, "below_conduction_band_eV": 0.99}, {"charges": "0/-1", "above_valence_band_eV": 1.53, "below_conduction_band_eV": 0.01}]}, "ground_state": {"method": "r²SCAN+rVV10", "program": "our DFT code", "energy_above_hull_meV_per_atom": 11, "magnetic_order": "none"}, "notes_on_the_results": {"notes": ["Charges from +1 to −1 were calculated, in a supercell of 81 atoms whose images lie 9.9 Å apart. There, at one mean-value k-point, away from Γ, VASP relaxed twelve defect structures with PBEsol, and then, with r²SCAN+rVV10, the best at each charge that the defect held. A relaxation stops, often at its first step in the second functional, once it is predicted to gain under 4 meV more in the first or 8 meV in the second, and that gain is counted. One that runs out of steps may have up to 50 meV left. The size correction (after Kumagai and Oba) uses a static permittivity of 5.6 to 14.7 by axis. Of three sites it is on the one that is lowest at a charge of +1, by 0.15 and 0.21 eV in PBEsol. Its other charges were started only there, and on another site its levels may differ.", "VASP then ran HSE06 on three of the defect's structures and on the perfect cell, with the atoms held. Those are the states that were stable in r²SCAN or might become so, and the hybrid hasn't tested any other charge. The valence-band top is the perfect cell's highest level, moved by r²SCAN's step from its k-point to the true top, and the gap of 1.5 eV is HSE06's by our DFT code. These values leave out spin–orbit coupling, which narrows the ground state's gap by 0.08 eV.", "As the Fermi level rises through the gap, the defect's charge goes from +1 to 0, then −1. (+1/0) lies 0.54 eV above the valence-band top and 0.99 eV below the conduction-band bottom. (0/−1) lies 1.53 eV above the valence-band top and 0.01 eV below the conduction-band bottom.", "Counting from the valence-band top, the study from r²SCAN+rVV10's energies, in the same gap, has (+1/0) at 0.66 eV; (0/−1) at 1.39 eV. Not all of that study's levels are settled.", "At a charge of +1, it has 3 Mo at 2.22 Å, where Se had 3 Mo at 2.53 Å, and lies 0.5 Å off the site. At a charge of 0, with one unpaired electron and 76% of the atoms' spin on one Mo, it has 3 Mo at 2.16 to 2.73 Å, where Se had 3 Mo at 2.53 Å, and lies 0.5 Å off the site. At a charge of −1, it has 2 Mo at 2.17 Å, where Se had 3 Mo at 2.53 Å (of which 1 Mo is now 2.98 Å away), and lies 0.5 Å off the site.", "The level (0/−1) lies so near the conduction-band bottom that the charge −1 may not be stable.", "The remaining notes are on the crystal's structure and ground state.", "The crystal lies 11 meV per atom above another structure of this formula, one from our own calculations in space group Cmcm."], "on_the_method": {"known_error": "Twenty donors' levels were 0.13 eV from measured ones on average, but the eight deeper than 0.1 eV were 0.3 off and the worst 1.2."}}, "run_times": {"this_property": ["Our DFT code, r²SCAN single point, 2 runs (9 atoms): 13 s (98 k-points) and 17 s (242 k-points) on 4 vCPUs (AMD EPYC).", "Our DFT code, r²SCAN single point with band energies, 2 runs (9 atoms, 98 k-points): 18 s (bands at 23 k-points) and 23 s (bands at 47 k-points) on 4 vCPUs (AMD EPYC).", "Our DFT code, HSE06 single point with band energies (9 atoms, 128 k-points, bands at 3 k-points): 95 s on 16 vCPUs (Intel Xeon).", "Our DFT code, r²SCAN single point with band energies (9 atoms, 162 k-points, bands at 4 k-points): 18 s on 4 vCPUs (Intel Xeon).", "Our DFT code, r²SCAN DFPT Γ-point phonons, permittivity and Born charges with their ground state (9 atoms, 200 k-points, further k-points of its own for the field's response): 99 s on 16 vCPUs (Intel Xeon).", "pydefect, finite-size charge corrections, 13 runs: 2 to 5 s each on 4 vCPUs, summing to 33 s.", "Its runs, timed or not, include those on the perfect crystal, and the semilocal search for the defect's structures."]}}